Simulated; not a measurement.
{"formula": "Fe7GaN2", "space_group": "Fm-3m", "property": "plasma frequency and Fermi velocity", "method": {"name": "r²SCAN", "program": "The DFT code and BoltzTraP2 26.3.1", "known_error": "In our tests on 28 metals, its plasma frequencies missed the measured ones by 13% in the median and were mostly too high, most of all in the magnets Fe and FeSn, at 1.7 and 2.6 times the measured."}, "notes": ["BoltzTraP2 interpolated the bands from 413 irreducible k-points. The sums over the Fermi surface are at 300 K, without spin–orbit coupling. The plasma frequency is Drude's, unscreened. All electrons are taken to have one mean free path λ, which isn't calculated. Correlations that make electrons heavier are left out.", "These are the figures of the magnetic order that is given, and can change much with that order.", "The remaining notes are on the crystal's structure and ground state.", "r²SCAN can give a metal moments that are too large, or that the real one lacks, and can choose the wrong order."], "structure": {"cell": {"a": 7.591}, "sites": [["Fe", "4a", 0, 0, 0], ["Fe", "24d", 0, 0.25, 0.25], ["Ga", "4b", 0.5, 0.5, 0.5], ["N", "8c", 0.25, 0.25, 0.25]], "relaxed_in": "r²SCAN", "starting_structure": "a calculated one from the Materials Project"}, "values": {"plasma_frequency_eV": 3.13, "rms_fermi_velocity_1e5_m_per_s": 2.6, "resistivity_times_mean_free_path_1e-16_ohm_m2": 15.9, "spin_polarisation_of_current_percent": 22}, "ground_state": {"method": "r²SCAN", "program": "dft", "energy_above_hull_meV_per_atom": 123, "magnetic_order": "ferromagnetic"}, "notes_on_the_results": {"notes": ["The mean plasma frequency is 2.45 eV for the majority spin and 1.95 eV for the minority spin, which add in squares. In these sums the two spins have 0.08 and 0.52 states per eV and atom, with root-mean-square velocities of 5.56 and 1.74 × 10⁵ m/s. With one relaxation time, the current's spin polarisation is 22%, in favour of the majority spin."]}, "run_times": {"this_property": ["r²SCAN single point with band energies (10 atoms, 9×9×9 k-mesh, bands at 35 k-points, spin-polarised): 21 s on 4 vCPUs (AMD EPYC).", "r²SCAN single point with band energies, 6 runs (10 atoms, 9×9×9 k-mesh, spin-polarised): from 12 s (bands at 72 k-points) to 29 s (bands at 320 k-points) on 16 vCPUs (AMD EPYC), summing to 1.9 min.", "BoltzTraP2, band interpolation and Boltzmann transport, 4 runs (10 atoms, 10 bands): from 8 s (35 irreducible k-points) to 13 s (413 irreducible k-points) on 4 vCPUs (Intel Xeon), summing to 38 s.", "Together these used 34 vCPU-minutes."]}}